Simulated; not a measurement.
{"formula": "C3H12Ag2Br2N6S3", "space_group": "P2/c", "property": "Bader charges", "method": {"name": "r²SCAN+rVV10, with Bader's analysis of the density", "program": "our DFT code", "known_error": "In our tests on over 100 crystals, our DFT code's and VASP's mean charges of an element differed by 0.01 e in the median, and by about 0.3 e at most, in perchlorates, where our DFT code's match a calculation with all the electrons."}, "notes": ["Sites are numbered by element in the order of the structure's list, and are given only where an element's atoms differ by 0.05 e or more.", "A Bader charge is not an oxidation state: in a salt it's usually smaller, and in an alloy it also counts how the atoms share the space.", "Our own script averages the atoms' charges, and gives any maximum of the density on a bond between two like atoms of a non-metal or metalloid to those atoms.", "The remaining notes are on the crystal's structure and ground state.", "r²SCAN+rVV10 puts Cu's and Ag's filled d levels too high, so such a compound's gap is typically 0.6 to 1.1 eV too narrow, and can close."], "values": {"mean_charges_e": {"Ag": 0.43, "C": 1.05, "N": -1.31, "H": 0.47, "S": -0.15, "Br": -0.68}, "charges_of_unlike_sites_e": {"C1": 1.13, "C2": 1.01}, "mean_basin_volumes_Å3": {"Ag": 20.7, "C": 6.6, "N": 15.7, "H": 3.2, "S": 25.6, "Br": 38.6}}, "structure": {"cell": {"a": 4.157, "b": 8.192, "c": 20.437, "beta": 93.62}, "sites": [["Ag", "4g", 0.4697, 0.0483, 0.3222], ["C", "2e", 0, 0.3681, 0.25], ["C", "4g", 0.0808, 0.2389, 0.5946], ["N", "4g", -0.0079, 0.3829, 0.5693], ["N", "4g", 0.0282, 0.1051, 0.9361], ["N", "4g", 0.1776, 0.4483, 0.2952], ["H", "4g", 0.0297, 0.0066, 0.0821], ["H", "4g", 0.0858, 0.4875, 0.5885], ["H", "4g", 0.1607, 0.3886, 0.9713], ["H", "4g", 0.1804, 0.1139, 0.9768], ["H", "4g", 0.1893, 0.4282, 0.7948], ["H", "4g", 0.3034, 0.3877, 0.3319], ["S", "2e", 0, 0.1562, 0.25], ["S", "4g", 0.3185, 0.2311, 0.6663], ["Br", "4g", 0.4564, 0.2546, 0.074]], "relaxed_in": "r²SCAN+rVV10", "starting_structure": "a calculated one from the Materials Project"}, "ground_state": {"method": "r²SCAN+rVV10", "program": "our DFT code", "energy_above_hull_meV_per_atom": 53, "magnetic_order": "none"}, "run_times": {"this_property": ["Our DFT code, r²SCAN+rVV10 single point with Bader charges (56 atoms, 64 k-points): 30 s on 16 vCPUs (AMD EPYC)."]}}